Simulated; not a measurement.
{"formula": "Fe4Ni2GeSi", "space_group": "P-4m2", "property": "orbital make-up of the electronic states", "method": {"name": "r²SCAN, with Löwdin's projections of the states", "program": "our DFT code", "known_error": "In our tests on 61 crystals, our DFT code and VASP agreed within 0.05 eV on a centre and 1 point on a share nine times in ten, but another choice of orbitals often changes a share by 10 to 60% of itself, and typically moves a centre by 0.1 eV, or by 0.3 for an early metal's d and 0.7 for a metal's p."}, "notes": ["Our DFT code projects the states on free atoms' orbitals, made orthogonal by Löwdin's method, and our own script averages over energy, so counts and shares are approximate.", "A shell's centre is the mean energy of the middle 80% of its filled states, over all its element's atoms, and its marks are the means around their 10% and 90% points. Its count includes its share of the bonds, so a formally empty shell has one too.", "Energies are from the Fermi level, and states are counted down to −12 eV, or −17 for Ge 4s, Ge 4p and Si 3p. A shell may have gaps between its marks, so its centre is a mean and needn't be a level. Weight in a distant band can pull a mark far out, and the centre too.", "Densities of states are of both spins, and are converged to about 5%, except beside narrow peaks and in dips. Those at the Fermi level are averaged over about 0.1 eV, so beside a steep edge they take in its tail.", "The rest of the states lies in shells that aren't named, such as most elements' outer s, or in no orbital, as between the atoms. Most metals' empty p shells aren't projected on, so their neighbours' counts and shares take in part of that weight.", "The remaining notes are on the crystal's structure and ground state.", "r²SCAN puts the magnetic metals Cr, Fe and Co too low in energy beside many of their compounds, so one that has been made can seem unstable, most of all where that element is among its competing phases.", "r²SCAN can give a metal moments that are too large, or that the real one lacks, and can choose the wrong order."], "structure": {"cell": {"a": 4.008, "c": 5.694}, "sites": [["Fe", "1a", 0, 0, 0], ["Fe", "1c", 0.5, 0.5, 0.5], ["Fe", "2g", 0, 0.5, 0.2548], ["Ni", "2g", 0, 0.5, 0.7432], ["Ge", "1b", 0.5, 0.5, 0], ["Si", "1d", 0, 0, 0.5]], "relaxed_in": "r²SCAN", "starting_structure": "a calculated one from the Open Quantum Materials Database"}, "values": {"filled_shells": {"Fe 3d": {"electrons_per_atom": 6.8, "centre_eV": -2.86, "lower_mark_eV": -5.2, "upper_mark_eV": -1.0}, "Ni 3d": {"electrons_per_atom": 8.9, "centre_eV": -2.81, "lower_mark_eV": -4.7, "upper_mark_eV": -1.3}, "Ge 4s": {"electrons_per_atom": 1.4, "centre_eV": -10.4, "lower_mark_eV": -11.9, "upper_mark_eV": -5.2}, "Ge 4p": {"electrons_per_atom": 3.4, "centre_eV": -4.93, "lower_mark_eV": -7.2, "upper_mark_eV": -1.7}, "Si 3p": {"electrons_per_atom": 3.3, "centre_eV": -4.94, "lower_mark_eV": -7.2, "upper_mark_eV": -1.7}}, "states_at_the_fermi_level_per_eV_per_atom": 0.43, "mean_states_per_eV_per_atom_in_ranges_from_the_fermi_level": {"−1.5 to 0 eV": 0.81, "−0.3 to 0 eV": 0.4, "0 to 0.3 eV": 0.43, "0 to 1.5 eV": 0.65}, "shares_at_the_fermi_level_percent": {"Fe 3d": 44, "Ni 3d": 32, "Si 3p": 7, "Ge 4p": 7, "Ge 4s": 1, "the rest": 10}, "states_at_the_fermi_level_per_eV_per_atom_of_its_element": {"Fe 3d": 0.38, "Ni 3d": 0.55, "Ge 4s": 0.036, "Ge 4p": 0.23, "Si 3p": 0.23}}, "ground_state": {"method": "r²SCAN", "program": "our DFT code", "energy_above_hull_meV_per_atom": 29, "magnetic_order": "ferromagnetic"}, "notes_on_the_results": {"notes": ["Within 1.5 eV of the Fermi level the density of states, per eV and atom and averaged over about 0.1 eV, is highest (1.44) at −1.25 eV. It stays above half of that from −1.53 to −0.68 eV, which reaches beyond those 1.5 eV. Within 1.5 eV of the Fermi level it is lowest (0.22) at −0.35 eV."]}, "run_times": {"this_property": ["Our DFT code, r²SCAN single point with density of states (8 atoms, 486 k-points, 3,072-point k-mesh for the density of states, spin-polarised): 43 s on 16 vCPUs (AMD EPYC)."]}}